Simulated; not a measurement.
{"formula": "Pt2Zn2Ga", "space_group": "P-3m1", "property": "relaxed structure and formation energy", "method": {"name": "r²SCAN", "program": "our DFT code", "known_error": "On alloys and other crystals with few anions or none in our tests, it missed measured formation enthalpies by 0.05 eV per atom and volumes by 1.5% on average. Its competing phases and elements may have used any of our builds. Put on one zero, their energies agreed within 0.13 meV per atom in nine of ten, but about one magnetic run in fifty ended in another state."}, "notes": ["A learned potential took the relaxation's first steps, and DFT finished it. No distortion of lower symmetry was looked for, except any that an order of spins or orbitals brings, so the crystal may be unstable against one.", "The values with spin–orbit coupling rest on a further run, with no atom moved. All the others leave it out. In our tests on six compounds, our DFT code and VASP differed by 0.01 eV per atom on average in the coupling's effect on the formation energy.", "The hull is built from a list of measured and predicted phases of these elements, in the same method. Most of those were relaxed by a learned potential and then loosely by DFT, which in a few left the potential's cell as it was.", "In our tests the cohesive energies of 22 transition metals missed by 0.4 eV per atom on average, and a compound carries its elements' errors in proportion.", "The states at the Fermi level are averaged over about 0.1 eV.", "The formation energy is relative to fcc Pt, hcp Zn and α-Ga.", "Our list of phases has no other structure of this formula, so none was compared."], "structure": {"cell": {"a": 4.209, "c": 5.266}, "sites": [["Pt", "2d", "1/3", "2/3", 0.1526], ["Zn", "2d", "1/3", "2/3", 0.6318], ["Ga", "1a", 0, 0, 0]], "relaxed_in": "r²SCAN", "before_relaxation": {"source": "a calculated one from the Alexandria database", "space_group": "P-3m1", "cell": {"a": 4.245, "c": 5.359}, "sites": [["Pt", "2d", "1/3", "2/3", 0.1545], ["Zn", "2d", "1/3", "2/3", 0.6315], ["Ga", "1a", 0, 0, 0]]}}, "values": {"formation_energy_eV_per_atom": -0.526, "energy_above_hull_meV_per_atom": 72, "cohesive_energy_eV_per_atom": 3.95, "band_gap_eV": 0.0, "states_at_fermi_level_per_eV_per_atom": 0.39, "unenhanced_sommerfeld_coefficient_mJ_per_K2_per_mol_of_atoms": 0.93, "density_g_per_cm3": 12.14, "volume_Å3_per_atom": 16.16, "magnetic_order": "none", "formation_energy_with_spin_orbit_eV_per_atom": -0.499, "band_gap_with_spin_orbit_eV": 0.0, "states_at_fermi_level_with_spin_orbit_per_eV_per_atom": 0.41, "dimensions_of_bonding": 3, "is_polar": false, "nearest_neighbours_Å": {"Pt–Zn": 2.52, "Pt–Ga": 2.56}, "neighbours": {"Pt": "5 Zn (1 at 2.52, 3 at 2.68 and 1 at 2.74 Å), 3 Ga at 2.56 Å and 3 Pt at 2.91 Å", "Zn": "5 Pt (1 at 2.52, 3 at 2.68 and 1 at 2.74 Å), 3 Zn at 2.80 Å and 3 Ga at 3.11 Å", "Ga": "6 Pt at 2.56 Å and 6 Zn at 3.11 Å"}, "lowest_mixture_of_other_formulas": [{"formula": "Pt2ZnGa2", "space_group": "P-3m1", "share_of_atoms": 0.5, "formation_energy_eV_per_atom": -0.633, "structure_is_from": "Alexandria"}, {"formula": "Pt7Zn12", "space_group": "Pbam", "share_of_atoms": 0.38, "formation_energy_eV_per_atom": -0.542, "structure_is_from": "the Materials Project"}, {"formula": "PtZn", "space_group": "P4/mmm", "share_of_atoms": 0.12, "formation_energy_eV_per_atom": -0.632, "structure_is_from": "the Materials Project"}], "energy_above_that_mixture_meV_per_atom": 72}, "notes_on_the_results": {"notes": ["No lower state came from starting with parallel spins."]}, "run_times": {"relaxation_and_ground_state": ["The learned potential PET-MAD, first guess at the structure, which DFT may not use (5 atoms): 11 s on 4 vCPUs (AMD EPYC).", "Our DFT code, r²SCAN single point, 5 runs (5 atoms): from 5 s (144 k-points, spin-polarised) to 13 s (1,152 k-points) on 4 vCPUs (AMD EPYC), summing to 45 s.", "Our DFT code, r²SCAN relaxation (5 atoms, 525 k-points, 7 steps): 13 s on 4 vCPUs (AMD EPYC).", "Our DFT code, r²SCAN single point with band energies (5 atoms, 800 k-points, bands at 330 k-points): 16 s on 4 vCPUs (AMD EPYC).", "Our DFT code, r²SCAN single point with density of states (5 atoms, 288 k-points, 2,304-point k-mesh for the density of states): 11 s on 4 vCPUs (AMD EPYC).", "Our DFT code, r²SCAN+SOC single point with density of states (5 atoms, 288 k-points, 2,304-point k-mesh for the density of states): 12 s on 16 vCPUs (AMD EPYC).", "Together these used 9.6 vCPU-minutes."]}}